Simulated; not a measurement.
{"formula": "Rb3WF8", "space_group": "Cmc2_1", "property": "refractive index and optical absorption", "method": {"name": "r²SCAN+U by independent particles, moved to HSE06's gap, without excitons, local fields, phonons or spin–orbit coupling", "program": "dft", "known_error": "We have no test on magnets, and in our tests on 54 other crystals with direct gaps over 1.2 eV, it missed the refractive index measured below the gap by 3% on average."}, "notes": ["In a magnet one shift for all transitions is crude, and those within an ion's own shell, which colour many such crystals, are missing. If p, d or f levels of W form a band edge, spin–orbit coupling mixes them, which can brighten a weak or forbidden transition, though not one that parity forbids.", "Spin–orbit coupling, which is left out, may change the gap and this spectrum.", "The onsets share the error of HSE06's gap. In our one test on a magnet of a 4d or 5d metal HSE06's gap was about 2 eV wider than the measured one, and in 44 magnetic insulators of 3d metals it missed by 0.7 eV on average.", "Coordinates of k are in the reciprocal axes of the conventional cell.", "The remaining notes are on the crystal's structure and ground state.", "The gap in r²SCAN+U may be too narrow, but a U on Mo or W can also open a gap in a crystal that is really a metal.", "The magnetic orders were compared without spin–orbit coupling, which is strong on W, and can change which is lowest.", "r²SCAN+U can choose the wrong magnetic order, or give one to a crystal that really has none.", "A U can give moments to a compound with one d electron that really has none, as it does the metal SrVO₃, and VO₂, whose ions really pair.", "With a U, an order of the d orbitals can distort a crystal far more than it really does."], "caution": "Some of these results are doubtful; see the notes after them.", "structure": {"cell": {"a": 8.601, "b": 14.736, "c": 6.546}, "sites": [["Rb", "4a", 0, 0.1573, 0], ["Rb", "8b", 0.2321, 0.078, 0.4962], ["W", "4a", 0, 0.3359, 0.5035], ["F", "4a", 0, 0.0003, 0.7421], ["F", "4a", 0, 0.2063, 0.4271], ["F", "4a", 0, 0.3388, 0.2055], ["F", "4a", 0, 0.44, 0.6883], ["F", "8b", 0.1453, 0.2831, 0.699], ["F", "8b", 0.1944, 0.3951, 0.4219]], "relaxed_in": "r²SCAN+U (U = 3 eV on W)", "starting_structure": "a guess, made by putting other elements into another crystal's structure, and relaxing or resizing it with learned potentials"}, "values": {"refractive_index_at_long_wavelengths": 1.54, "electronic_permittivity": 2.37, "refractive_index_at_589_nm": 1.55, "refractive_index_at_589_nm_by_polarisation": {"along a": 1.54, "along b": 1.55, "along c": 1.56}, "birefringence_at_long_wavelengths": 0.013, "birefringence_at_589_nm": 0.019, "abbe_number": null, "onset_of_direct_absorption_at_1_per_μm_eV": 3.6, "onset_above_band_gap_eV": 1.56, "onset_of_direct_absorption_at_10_per_μm_eV": 6.19, "direct_absorption_at_589_nm_per_μm": 0.28, "efficiency_of_an_ideal_solar_cell_0.5_μm_thick_by_direct_absorption_percent": 0.6}, "ground_state": {"method": "r²SCAN+U", "program": "dft", "energy_above_hull_meV_per_atom": 0, "magnetic_order": "ferromagnetic", "kind_of_order_is_decided_in_this_method": false}, "notes_on_the_results": {"notes": ["Every transition is moved up by 0.01 eV, which makes the least direct gap 2.07 eV, as in HSE06. The band gap in HSE06 is 2.04 eV, and without phonons nothing is absorbed between the two.", "The transition across r²SCAN+U's least direct gap, at the zone-boundary point k = (0, 1, 0), is forbidden or nearly so: its Kane energy 2|p|²/m is under 0.01 eV. No transition at that point up to 3.0 eV higher has a mean Kane energy of 1 eV.", "Direct absorption that is under 1 per μm, but can still matter in a thick piece, begins at the least direct gap of 2.07 eV.", "The polarisations' onsets lie close together: their spread, from where one reaches 1 per μm to where all do, is 0.02 eV.", "Up to 9 eV, the mean ε₂, smoothed by 0.1 eV, has 5 peaks, of which the lowest in energy and the most prominent are 0.51 at 6.2 eV, 1.3 at 6.7 eV, 1.1 at 7.3 eV and 1.0 at 8.3 eV.", "Light of 589 nm lies above the direct gap, so the index there is the real part of a complex one, which we haven't tested and which can change fast with the wavelength. The mean index rises by 0.0082 from 656 to 486 nm, for an Abbe number of 66.7, which doesn't count, since the crystal absorbs at or near those wavelengths.", "Sunlight (AM1.5G) offers 13.7 mA/cm² above the band gap of 2.04 eV, of which a film 500 nm thick on a mirror, with no reflection at its front, absorbs 0.4. With only the radiative loss of a perfect absorber with that gap, a film's efficiency would be 0.6%.", "The remaining notes are on the crystal's structure and ground state.", "The crystal's relaxation began in space group P6_3mc with 24 atoms in the primitive cell, and didn't keep that symmetry.", "The magnetic order is undecided, since the lowest states are too close to rank with confidence."]}, "run_times": {"this_property": ["HSE06 single point with band energies (24 atoms, 36 k-points, bands at 4 k-points, spin-polarised): 64 s on 16 vCPUs (AMD EPYC).", "HSE06 single point with band energies (24 atoms, 36 k-points, bands at 4 k-points, spin-polarised): 77 s on 32 vCPUs (Intel Xeon).", "PBEsol+U single point, 2 runs (24 atoms, 9 k-points, spin-polarised): 12 to 13 s each on 4 vCPUs (AMD EPYC).", "PBEsol+U search for the lowest filling of the orbitals (24 atoms, 9 k-points, spin-polarised, light settings): 1.8 min on 4 vCPUs (AMD EPYC).", "r²SCAN+U single point with independent-particle optics (24 atoms, 90 k-points, 191 bands, k·p interpolation between the k-points, spin-polarised): 68 s on 16 vCPUs (AMD EPYC).", "r²SCAN+U single point with independent-particle optics (24 atoms, 90 k-points, 1 k-point for the optics, 47 empty bands, spin-polarised): 47 s on 16 vCPUs (AMD EPYC).", "Together these used 98 vCPU-minutes."]}}